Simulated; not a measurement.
{"formula": "NaCaPuBr6", "space_group": "P-31c", "property": "Bader charges", "method": {"name": "r²SCAN+U (U = 1 eV on Pu), with Bader's analysis of the density", "program": "our DFT code", "known_error": "In our tests on over 100 crystals, our DFT code's and VASP's mean charges of an element differed by 0.01 e in the median, and by about 0.3 e at most, in perchlorates, where our DFT code's match a calculation with all the electrons."}, "notes": ["A Bader charge is not an oxidation state: in a salt it's usually smaller, and in an alloy it also counts how the atoms share the space.", "Our own script averages the atoms' charges, and gives any maximum of the density on a bond between two like atoms of a non-metal or metalloid to those atoms.", "The values leave out spin–orbit coupling.", "The remaining notes are on the crystal's structure and ground state.", "With spin–orbit coupling a gap in r²SCAN+U is usually too narrow, so it needn't be nearer the real one than the gap without.", "r²SCAN+U can choose the wrong magnetic order, or give one to a crystal that really has none."], "caution": "The crystal's structure or ground state is in some doubt; see the notes after the results.", "structure": {"cell": {"a": 7.361, "c": 13.029}, "sites": [["Na", "2b", 0, 0, 0], ["Ca", "2c", "1/3", "2/3", 0.25], ["Pu", "2d", "2/3", "1/3", 0.25], ["Br", "12i", 0.0006, 0.3465, 0.6269]], "relaxed_in": "r²SCAN+U (U = 1 eV on Pu)", "starting_structure": "a calculated one from the Alexandria database"}, "values": {"mean_charges_e": {"Na": 0.89, "Ca": 1.57, "Pu": 1.96, "Br": -0.74}, "mean_basin_volumes_Å3": {"Na": 10.6, "Ca": 13.8, "Pu": 21.5, "Br": 42.7}}, "ground_state": {"method": "r²SCAN+U", "program": "our DFT code", "energy_above_hull_meV_per_atom": 5, "magnetic_order": "ferromagnetic", "kind_of_order_is_decided_in_this_method": false}, "notes_on_the_results": {"notes": ["The remaining notes are on the crystal's structure and ground state.", "The ground state's moments on plutonium are the spins alone, without the orbital moments that spin–orbit coupling brings. The real moments on plutonium, and their order, may be quite different, or they may vanish.", "The magnetic order is undecided, since the lowest states are too close to rank with confidence. The spins lie 7.3 Å or more apart and hardly couple, so they would be paramagnetic at all but the lowest temperatures.", "An order of the f orbitals strains the crystal by up to 0.4%, which is averaged out in the structure that is given."]}, "run_times": {"this_property": ["Our DFT code, r²SCAN+U single point with Bader charges (18 atoms, 60 k-points, spin-polarised): 83 s on 16 vCPUs (Intel Xeon)."]}}